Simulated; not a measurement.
{"formula": "Ba6BiB3S12", "space_group": "P2_1/c", "property": "relaxed structure and ground state", "method": {"name": "PBE", "program": "dft", "in_general": "The crystal is relaxed with density functional theory in a plane-wave PAW code, using PBE, a GGA functional, with spin. DFT starts from a learned potential's guess (PET-MAD or PET-OMat) where that lies near the starting structure, and from the starting structure too where the guess goes far. A few collinear magnetic orders are tried wherever a moment survives, and the relaxation keeps the starting symmetry unless such an order lowers it. All this is at 0 K, for perfectly ordered crystals, without zero-point energy, spin–orbit coupling, a Hubbard U or long-range dispersion forces.", "caveats": ["Spin–orbit coupling, which is left out, may narrow this gap. In our tests on 266 insulators with bismuth, pooled over methods from PBE and r²SCAN to hybrids and G₀W₀, it took 0.45 eV off the gap in the median, and up to 1.7."]}, "structure": {"cell": {"a": 13.053, "b": 21.265, "c": 8.551, "beta": 102.12}, "sites": [["Ba", "4e", 0.0128, 0.1557, 0.3576], ["Ba", "4e", 0.1081, 0.6334, 0.6659], ["Ba", "4e", 0.2607, 0.0817, 0.0615], ["Ba", "4e", 0.2672, 0.01, 0.556], ["Ba", "4e", 0.3687, 0.639, 0.4083], ["Ba", "4e", 0.4896, 0.6636, 0.9629], ["Bi", "4e", 0.2587, 0.2482, 0.7352], ["B", "4e", 0.0568, 0.0076, 0.7674], ["B", "4e", 0.2451, 0.7216, 0.0282], ["B", "4e", 0.4722, 0.5294, 0.7341], ["S", "4e", 0.079, 0.0155, 0.2452], ["S", "4e", 0.0938, 0.0859, 0.708], ["S", "4e", 0.1007, 0.2056, 0.0272], ["S", "4e", 0.1544, 0.7296, 0.392], ["S", "4e", 0.1621, 0.5472, 0.3498], ["S", "4e", 0.2223, 0.6371, 0.0335], ["S", "4e", 0.2622, 0.15, 0.4128], ["S", "4e", 0.3391, 0.5559, 0.7346], ["S", "4e", 0.3633, 0.7462, 0.6567], ["S", "4e", 0.3988, 0.2064, 0.0918], ["S", "4e", 0.4336, 0.0856, 0.8153], ["S", "4e", 0.4923, 0.5515, 0.2088]], "relaxed_in": "PBE", "starting_structure": "a measured one from the Crystallography Open Database", "before_relaxation": {"space_group": "P2_1/c", "cell": {"a": 12.946, "b": 21.17, "c": 8.421, "beta": 101.69}, "sites": [["Ba", "4e", 0.0121, 0.1581, 0.3697], ["Ba", "4e", 0.1096, 0.6322, 0.659], ["Ba", "4e", 0.2637, 0.0824, 0.0614], ["Ba", "4e", 0.2684, 0.012, 0.5496], ["Ba", "4e", 0.369, 0.6377, 0.4052], ["Ba", "4e", 0.4862, 0.6665, 0.9697], ["Bi", "4e", 0.26, 0.247, 0.738], ["B", "4e", 0.057, 0.0057, 0.7698], ["B", "4e", 0.2371, 0.7207, 0.0279], ["B", "4e", 0.472, 0.5306, 0.7349], ["S", "4e", 0.0785, 0.0187, 0.2383], ["S", "4e", 0.0923, 0.0848, 0.7096], ["S", "4e", 0.1096, 0.2049, 0.0266], ["S", "4e", 0.135, 0.7372, 0.3934], ["S", "4e", 0.1645, 0.5486, 0.3459], ["S", "4e", 0.2303, 0.6353, 0.0316], ["S", "4e", 0.2629, 0.1525, 0.4189], ["S", "4e", 0.3371, 0.5563, 0.7297], ["S", "4e", 0.3468, 0.74, 0.659], ["S", "4e", 0.4086, 0.206, 0.1158], ["S", "4e", 0.4334, 0.0874, 0.8146], ["S", "4e", 0.4934, 0.5497, 0.2036]]}}, "values": {"volume_Å3_per_atom": 26.37, "density_g_per_cm3": 4.15, "formation_energy_eV_per_atom": -1.43, "band_gap_eV": 2.54, "least_direct_gap_eV": 2.56, "magnetic_order": "none"}, "measured": ["The calculation began from the structure of COD 4342933 (Li et al., Inorganic Chemistry, 2015, doi:10.1021/acs.inorgchem.5b00189)."], "notes_on_the_results": {"notes": ["Relaxed Ba₆BiB₃S₁₂: space group P2_1/c, 88 atoms in the primitive cell, 26.37 Å³ per atom, 4.15 g/cm³", "Neighbours: Ba1 and Ba2 have 8 S at 3.14 to 3.48 Å [more S from 4.12 Å]. Ba3 has 9 S at 3.19 to 3.46 Å. Ba4 has 8 S at 3.18 to 3.39 Å. Ba5 has 9 S at 3.13 to 3.39 Å. Ba6 has 9 S at 3.17 to 3.89 Å. Bi has 4 S (3 at 2.59 to 2.64 and 1 at 3.33 Å) [BiS₃ trigonal pyramid; 1 more S at 3.47 Å]. B1, B2 and B3 have 3 S at 1.81 to 1.84 Å. S1, S2, S4, S9, S11 and S12 have 1 B at 1.81 to 1.84 Å and 4 Ba at 3.13 to 3.48 Å. S3 and S7 have 1 Bi at 2.62 to 2.64 Å and 4 Ba at 3.19 to 3.43 Å. S5, S6 and S8 have 1 B at 1.82 to 1.83 Å and 5 Ba at 3.18 to 3.71 Å. S10 has 2 Bi at 2.59 and 3.33 Å and 4 Ba (3 at 3.19 to 3.36 and 1 at 3.89 Å). The shortest Ba–B distance is 3.44 Å and Ba–Bi 3.91 Å.", "DFT ends in this structure both from the starting structure and from a learned potential's guess.", "Formation energy: −1.430 eV per atom, from bcc Ba (space group Im-3m), rhombohedral Bi (space group R-3m), α-rhombohedral B (space group R-3m) and orthorhombic S₈ (space group Fddd).", "Magnetism: no moments survive from a start with parallel spins.", "Band gap (PBE): 2.54 eV, indirect, from the zone-boundary point k = (0.5, 0, 0) to a point near k = (0.06, 0, −0.12). At their nearest, the two edges' k-points lie 0.26 Å⁻¹ apart. The least direct gap is 2.56 eV, at a point near k = (0.06, 0, −0.12). Spin–orbit coupling, which is left out, may narrow this gap. In our tests on 266 insulators with bismuth, pooled over methods from PBE and r²SCAN to hybrids and G₀W₀, it took 0.45 eV off the gap in the median, and up to 1.7. Here k is in the reciprocal axes of the conventional cell."]}, "run_times": {"this_calculation": ["The learned potential PET-MAD, first guess at the structure, which DFT may not use (88 atoms): 37 s on 4 vCPUs (AMD EPYC).", "PBE single point, 3 runs (88 atoms): from 36 s to 45 s (both of those: 6 k-points, spin-polarised) on 16 vCPUs, summing to 2.0 min.", "PBE relaxation, 2 runs (88 atoms, 7 steps): 35 s (4 k-points) and 92 s (6 k-points) on 16 vCPUs (Intel Xeon).", "PBE single point with band energies, 4 runs (88 atoms, 6 k-points): from 41 s (bands at 15 k-points) to 2.2 min (bands at 47 k-points) on 16 vCPUs, summing to 5.3 min.", "Together these used 2.6 vCPU-hours."]}}